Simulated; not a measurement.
{"formula": "Au2ZrTe3", "space_group": "P2_1/m", "property": "one free layer's structure and bands, and the energy to peel it off the crystal", "method": {"name": "r²SCAN+rVV10", "program": "dft", "known_error": "In our tests its exfoliation energies lay within the wide scatter of measurements for three crystals and 35% under the one measurement for a fourth, and of gapless layers only graphene has been compared, whose work function it put 0.3 eV too low."}, "notes": ["The layer's values leave out spin–orbit coupling.", "The shortest contact between the crystal's layers is Te–Te.", "The layer was relaxed with about 14 Å of vacuum between its images, keeping its symmetry, and wasn't tested for distortions or unstable vibrations. Its cell is converged to about 0.3% by its stress, with any steps made between relaxations in fixed cells.", "The space group and the ground state are the bulk crystal's, as are the sizes of the errors in the later notes, though their warnings about the method hold for the layer too."], "caution": "The crystal's structure or ground state is in some doubt; see the notes after the results.", "values": {"exfoliation_energy_meV_per_Å2": 21.7, "exfoliation_energy_meV_per_atom": 86, "layer_band_gap_eV": 0.0, "layer_work_function_eV": 4.27, "layer_magnetic_order": "none", "layer_thickness_between_outermost_nuclei_Å": 4.04, "layer_strain_when_freed_percent": {"least": -0.2, "greatest": 0.1}, "layer_spacing_in_the_crystal_Å": 6.93, "shortest_contact_between_layers_Å": 3.77}, "structure": {"free_layer": {"layer_group_in_its_standard_setting": "p2_1/m11", "cell": {"a": 4.074, "b": 11.658, "gamma": 90.0}, "columns": ["element", "x", "y", "height_Å"], "atoms": [["Au", 0.75, 0.9665, -0.931], ["Au", 0.25, 0.4107, -0.059], ["Au", 0.75, 0.5893, 0.059], ["Au", 0.25, 0.0335, 0.931], ["Zr", 0.75, 0.2152, -0.198], ["Zr", 0.25, 0.7848, 0.198], ["Te", 0.25, 0.1037, -2.019], ["Te", 0.75, 0.4019, -1.935], ["Te", 0.75, 0.7487, -1.93], ["Te", 0.25, 0.2513, 1.93], ["Te", 0.25, 0.5981, 1.935], ["Te", 0.75, 0.8963, 2.019]], "relaxed_in": "r²SCAN+rVV10"}, "bulk_crystal": {"cell": {"a": 7.773, "b": 4.07, "c": 10.716, "beta": 103.46}, "sites": [["Au", "2e", 0.063, 0.25, 0.4248], ["Au", "2e", 0.594, 0.25, 0.0888], ["Zr", "2e", 0.2256, 0.25, 0.7096], ["Te", "2e", 0.5879, 0.25, 0.8174], ["Te", "2e", 0.6946, 0.25, 0.478], ["Te", "2e", 0.9538, 0.25, 0.1622]], "relaxed_in": "r²SCAN+rVV10", "starting_structure": "a calculated one from the Alexandria database"}}, "ground_state": {"method": "r²SCAN+rVV10", "program": "dft", "energy_above_hull_meV_per_atom": 46, "magnetic_order": "none"}, "notes_on_the_results": {"notes": ["The layer's bands touch or nearly do, so in this method any gap is under 0.05 eV.", "The remaining notes are on the crystal's structure and ground state.", "Another structure of this formula, one built by analogy with a form of Cu₂ZrTe₃, in space group C2/m, lies 20 meV per atom below the crystal.", "The ground state's bands, in r²SCAN+rVV10, touch or overlap only slightly, and that functional can close a real gap."]}, "run_times": {"this_property": ["r²SCAN+rVV10 single point, 13 runs (12 atoms): from 21 s (70 k-points, cell with vacuum) to 2.0 min (700 k-points) on 16 vCPUs, summing to 15 min.", "r²SCAN+rVV10 relaxation in a fixed cell, 4 runs (12 atoms, 70 k-points, cell with vacuum): from 38 s (4 steps) to 71 s (6 steps) on 16 vCPUs (Intel Xeon), summing to 3.3 min.", "r²SCAN+rVV10 single point with band energies, 3 runs (12 atoms, 70 k-points, cell with vacuum): from 47 s (bands at 42 k-points) to 69 s (bands at 110 k-points) on 16 vCPUs (Intel Xeon), summing to 2.9 min.", "Together these used 5.6 vCPU-hours."]}}